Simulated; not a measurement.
{"formula": "Ba3CaRu2O9", "space_group": "P6_3/mmc", "property": "orbital make-up of the electronic states", "method": {"name": "r²SCAN, with Löwdin's projections of the states", "program": "our DFT code", "known_error": "In our tests on 61 crystals, our DFT code and VASP agreed within 0.05 eV on a centre and 1 point on a share nine times in ten, but another choice of orbitals often changes a share by 10 to 60% of itself, and typically moves a centre by 0.1 eV, or by 0.3 for an early metal's d and 0.7 for a metal's p."}, "notes": ["Our DFT code projects the states on free atoms' orbitals, made orthogonal by Löwdin's method, and our own script averages over energy, so counts and shares are approximate.", "A shell's centre is the mean energy of the middle 80% of its filled states, over all its element's atoms, and its marks are the means around their 10% and 90% points. Its count includes its share of the bonds, so a formally empty shell has one too.", "What a shell has below the lowest energy that is counted, as in the 2s bands of N, O and F, is left out, so its count can be short.", "Energies are from the valence-band top, and states are counted down to −12 eV, or −17 for Ba 5p. A shell may have gaps between its marks, so its centre is a mean and needn't be a level. Weight in a distant band can pull a mark far out, and the centre too.", "The shares of the highest filled and the lowest empty state are means over any states that are degenerate with them. Those within 0.3 eV can differ, since a flatter band nearby can outweigh that state.", "The rest of the states lies in shells that aren't named, such as most elements' outer s, or in no orbital, as between the atoms. Most metals' empty p shells aren't projected on, so their neighbours' counts and shares take in part of that weight.", "The empty d shells of Ba and Ca are projected on for the shares, and not for the counts.", "The d shells of Ba and Ca are wide enough to take in part of the neighbours' states, so their weight in the filled states can be too high.", "These states are calculated without spin–orbit coupling, which would split Ba 5p.", "The remaining notes are on the crystal's structure and ground state.", "r²SCAN can choose the wrong magnetic order, or give one to a crystal that really has none."], "caution": "The crystal's structure or ground state is in some doubt; see the notes after the results.", "values": {"filled_shells": {"Ba 5p": {"electrons_per_atom": 5.9, "centre_eV": -11.53, "lower_mark_eV": -11.8, "upper_mark_eV": -10.9}, "Ru 4d": {"electrons_per_atom": 5.6, "centre_eV": -4.22, "lower_mark_eV": -5.8, "upper_mark_eV": -0.2}, "O 2p": {"electrons_per_atom": 5.1, "centre_eV": -2.7, "lower_mark_eV": -5.3, "upper_mark_eV": -0.9}}, "shares_within_0.3_eV_of_the_valence_band_top_percent": {"O 2p": 53, "Ru 4d": 40, "Ba 5d": 3, "Ca 3d": 1, "the rest": 3}, "shares_within_0.3_eV_of_the_conduction_band_bottom_percent": {"Ru 4d": 61, "O 2p": 30, "Ba 5d": 4, "Ca 3d": 2, "the rest": 3}, "shares_of_the_highest_filled_state_percent": {"O 2p": 56, "Ru 4d": 39, "Ba 5d": 3, "the rest": 2}, "shares_of_the_lowest_empty_state_percent": {"Ru 4d": 64, "O 2p": 26, "Ba 5d": 6, "Ca 3d": 2, "the rest": 3}}, "structure": {"cell": {"a": 5.906, "c": 14.592}, "sites": [["Ba", "2b", 0, 0, 0.25], ["Ba", "4f", "1/3", "2/3", 0.0954], ["Ca", "2a", 0, 0, 0], ["Ru", "4f", "1/3", "2/3", 0.6585], ["O", "6h", 0.5155, 0.031, 0.25], ["O", "12k", 0.1779, 0.3558, 0.5896]], "relaxed_in": "r²SCAN", "starting_structure": "a measured one from the Crystallography Open Database"}, "ground_state": {"method": "r²SCAN", "program": "our DFT code", "energy_above_hull_meV_per_atom": 0, "magnetic_order": "antiferromagnetic"}, "notes_on_the_results": {"notes": ["The highest energy at which Ba 5p holds most of the states is −11.16 eV, and the next band begins 5.10 eV above that.", "The remaining notes are on the crystal's structure and ground state.", "Without a U, the gap in r²SCAN of a compound with moments on an open d shell can be several times too narrow.", "The ground state leaves out spin–orbit coupling, which is strong on Ru, and can change or remove the moments, and with them the order and any gap."]}, "run_times": {"this_property": ["Our DFT code, r²SCAN single point with density of states, 2 runs (30 atoms, 75 k-points, 484-point k-mesh for the density of states, spin-polarised): 1.9 to 2.1 min each on 16 vCPUs (AMD EPYC).", "Of these, the runs added for the analysis of the shells (methods run: r²SCAN) used 34 vCPU-minutes.", "Of these, the runs added for the analysis of the band edges (methods run: r²SCAN) used 30 vCPU-minutes.", "A calculation may also rest on runs that weren't added for it."]}}